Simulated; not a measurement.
{"formula": "C26H20N6O12", "space_group": "P-1", "property": "electric field gradients and quadrupole couplings", "method": {"name": "r²SCAN+rVV10", "program": "dft", "known_error": "In our tests on 74 crystals, 83 quadrupole couplings of various elements lay typically 10% from the measured ones, and within 25% four times in five, though small ones can be far off."}, "notes": ["The gradients are for atoms at rest. Vzz is the tensor's principal value of largest size. A coupling is the size of eQVzz/h, for the isotope's tabulated quadrupole moment Q (Stone, IAEA, INDC(NDS)-0833, 2021). A site's number counts its element's sites in the structure's order.", "Our tests had no ²H, and no ¹⁴N in a molecule. Where water or a CH₃, NH₃ or NH₄ group turns, a measured coupling is an average, and can be far smaller.", "The remaining notes are on the crystal's structure and ground state.", "In a crystal of molecules, the gap in r²SCAN+rVV10 was typically 35 to 45% narrower than by G₀W₀ in our tests."], "caution": "Some of these results are doubtful; see the notes after them.", "values": {"sites": {"C1": {"Vzz_1e21_V_per_m2": -1.37, "asymmetry": 0.76}, "C2": {"Vzz_1e21_V_per_m2": 4.53, "asymmetry": 0.03}, "C3": {"Vzz_1e21_V_per_m2": 3.09, "asymmetry": 0.16}, "C4": {"Vzz_1e21_V_per_m2": 3.04, "asymmetry": 0.16}, "C5": {"Vzz_1e21_V_per_m2": 3.02, "asymmetry": 0.11}, "C6": {"Vzz_1e21_V_per_m2": 4.11, "asymmetry": 0.31}, "C7": {"Vzz_1e21_V_per_m2": 3.86, "asymmetry": 0.29}, "C8": {"Vzz_1e21_V_per_m2": -3.17, "asymmetry": 0.89}, "C9": {"Vzz_1e21_V_per_m2": 2.62, "asymmetry": 0.96}, "C10": {"Vzz_1e21_V_per_m2": -3.34, "asymmetry": 0.9}, "C11": {"Vzz_1e21_V_per_m2": -2.55, "asymmetry": 0.98}, "C12": {"Vzz_1e21_V_per_m2": 3.55, "asymmetry": 0.34}, "C13": {"Vzz_1e21_V_per_m2": 3.11, "asymmetry": 0.36}, "H1": {"Vzz_1e21_V_per_m2": 2.72, "asymmetry": 0.04, "isotope": "2H", "quadrupole_coupling_size_MHz": 0.188, "highest_NQR_line_MHz": 0.143}, "H2": {"Vzz_1e21_V_per_m2": 2.71, "asymmetry": 0.06, "isotope": "2H", "quadrupole_coupling_size_MHz": 0.187, "highest_NQR_line_MHz": 0.143}, "H3": {"Vzz_1e21_V_per_m2": 2.81, "asymmetry": 0.06, "isotope": "2H", "quadrupole_coupling_size_MHz": 0.194, "highest_NQR_line_MHz": 0.148}, "H4": {"Vzz_1e21_V_per_m2": 2.9, "asymmetry": 0.07, "isotope": "2H", "quadrupole_coupling_size_MHz": 0.201, "highest_NQR_line_MHz": 0.154}, "H5": {"Vzz_1e21_V_per_m2": 2.81, "asymmetry": 0.04, "isotope": "2H", "quadrupole_coupling_size_MHz": 0.194, "highest_NQR_line_MHz": 0.148}, "H6": {"Vzz_1e21_V_per_m2": 2.67, "asymmetry": 0.05, "isotope": "2H", "quadrupole_coupling_size_MHz": 0.185, "highest_NQR_line_MHz": 0.141}, "H7": {"Vzz_1e21_V_per_m2": 2.75, "asymmetry": 0.04, "isotope": "2H", "quadrupole_coupling_size_MHz": 0.19, "highest_NQR_line_MHz": 0.144}, "H8": {"Vzz_1e21_V_per_m2": 2.8, "asymmetry": 0.06, "isotope": "2H", "quadrupole_coupling_size_MHz": 0.193, "highest_NQR_line_MHz": 0.148}, "H9": {"Vzz_1e21_V_per_m2": 2.68, "asymmetry": 0.06, "isotope": "2H", "quadrupole_coupling_size_MHz": 0.185, "highest_NQR_line_MHz": 0.142}, "H10": {"Vzz_1e21_V_per_m2": 1.38, "asymmetry": 0.24, "isotope": "2H", "quadrupole_coupling_size_MHz": 0.095, "highest_NQR_line_MHz": 0.077}, "O1": {"Vzz_1e21_V_per_m2": -11.7, "asymmetry": 0.44, "isotope": "17O", "quadrupole_coupling_size_MHz": 7.22, "highest_NQR_line_MHz": 2.09}, "O2": {"Vzz_1e21_V_per_m2": -22.2, "asymmetry": 0.67, "isotope": "17O", "quadrupole_coupling_size_MHz": 13.8, "highest_NQR_line_MHz": 3.84}, "O3": {"Vzz_1e21_V_per_m2": -21.9, "asymmetry": 0.71, "isotope": "17O", "quadrupole_coupling_size_MHz": 13.6, "highest_NQR_line_MHz": 3.76}, "O4": {"Vzz_1e21_V_per_m2": -22.4, "asymmetry": 0.61, "isotope": "17O", "quadrupole_coupling_size_MHz": 13.9, "highest_NQR_line_MHz": 3.92}, "O5": {"Vzz_1e21_V_per_m2": -22.2, "asymmetry": 0.63, "isotope": "17O", "quadrupole_coupling_size_MHz": 13.8, "highest_NQR_line_MHz": 3.87}, "O6": {"Vzz_1e21_V_per_m2": 9.73, "asymmetry": 0.97, "isotope": "17O", "quadrupole_coupling_size_MHz": 6.03, "highest_NQR_line_MHz": 1.6}, "N1": {"Vzz_1e21_V_per_m2": -2.21, "asymmetry": 0.13, "Vzz_axis": "at 60° to its shortest bond (to O)", "isotope": "14N", "quadrupole_coupling_size_MHz": 1.09, "highest_NQR_line_MHz": 0.854}, "N2": {"Vzz_1e21_V_per_m2": -2.78, "asymmetry": 0.77, "Vzz_axis": "towards a neighbouring H", "isotope": "14N", "quadrupole_coupling_size_MHz": 1.38, "highest_NQR_line_MHz": 1.3}, "N3": {"Vzz_1e21_V_per_m2": -2.22, "asymmetry": 0.15, "Vzz_axis": "at 61° to its shortest bond (to O)", "isotope": "14N", "quadrupole_coupling_size_MHz": 1.1, "highest_NQR_line_MHz": 0.862}}}, "structure": {"cell": {"a": 6.478, "b": 8.391, "c": 12.119, "alpha": 89.33, "beta": 77.73, "gamma": 72.01}, "sites": [["C", "2i", 0.0699, 0.06, 0.485], ["C", "2i", 0.0648, 0.7673, 0.4673], ["C", "2i", 0.1067, 0.7288, 0.351], ["C", "2i", 0.1555, 0.6419, 0.5359], ["C", "2i", 0.1799, 0.2452, 0.0658], ["C", "2i", 0.1985, 0.0765, 0.0735], ["C", "2i", 0.2259, 0.3082, 0.9606], ["C", "2i", 0.2279, 0.568, 0.3083], ["C", "2i", 0.2635, 0.9728, 0.9754], ["C", "2i", 0.2728, 0.4823, 0.4886], ["C", "2i", 0.2889, 0.2009, 0.864], ["C", "2i", 0.3113, 0.0297, 0.8665], ["C", "2i", 0.3709, 0.9159, 0.7593], ["H", "2i", 0.0419, 0.8249, 0.2956], ["H", "2i", 0.125, 0.0599, 0.3935], ["H", "2i", 0.1336, 0.6687, 0.6256], ["H", "2i", 0.1296, 0.3255, 0.1421], ["H", "2i", 0.16, 0.0262, 0.1551], ["H", "2i", 0.2163, 0.0159, 0.5219], ["H", "2i", 0.2179, 0.4384, 0.9512], ["H", "2i", 0.2668, 0.5291, 0.2194], ["H", "2i", 0.3411, 0.3781, 0.5376], ["H", "2i", 0.3781, 0.3214, 0.3412], ["O", "2i", 0.2125, 0.9101, 0.7195], ["O", "2i", 0.2648, 0.4314, 0.7559], ["O", "2i", 0.23, 0.7526, 0.0868], ["O", "2i", 0.3457, 0.6982, 0.9065], ["O", "2i", 0.4194, 0.1852, 0.6699], ["O", "2i", 0.4249, 0.16, 0.2752], ["N", "2i", 0.2813, 0.7953, 0.99], ["N", "2i", 0.3049, 0.4492, 0.3774], ["N", "2i", 0.3276, 0.2773, 0.7556]], "relaxed_in": "r²SCAN+rVV10", "starting_structure": "a measured one from the Crystallography Open Database"}, "ground_state": {"method": "r²SCAN+rVV10", "program": "dft", "energy_above_hull_meV_per_atom": 422, "magnetic_order": "none"}, "notes_on_the_results": {"notes": ["By Löwdin's projections, N1's p orbital along the axis of Vzz holds 1.13 electrons, and the two across it 1.06 each on average; N2's p orbital along the axis of Vzz holds 1.38 electrons, and the two across it 1.26 each on average; N3's p orbital along the axis of Vzz holds 1.13 electrons, and the two across it 1.06 each on average. These counts move charge from anions to cations, so they compare only between sites with like neighbours, and to about 0.03 electron. In our tests an imbalance of under 0.2 electron followed the gradient poorly.", "Where the asymmetry is near 1, Vzz's sign and axis say little."]}, "run_times": {"this_property": ["r²SCAN+rVV10 single point with electric field gradients (64 atoms, 80 k-points): 24 s on 16 vCPUs (AMD EPYC).", "r²SCAN+rVV10 single point (64 atoms, 80 k-points): 93 s on 16 vCPUs (Intel Xeon).", "Together these used 31 vCPU-minutes."]}}